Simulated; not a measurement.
{"step": "MoO(OH)* → MoO* + OH*", "face": "Mo₃Si(110)", "about": "Part of a network of reactions for the thermal atomic layer deposition of Mo3Si on itself. The slab was cut from the crystal at rev-vdW-DF2's lattice (a = 4.891 Å), and is 6.7 Å thick, with its lowest 44% of atoms held and Si outermost. In rev-vdW-DF2 it had the lowest surface energy of 15 endings of 5 low-index faces that aren't polar, each in its smallest cell, at chemical potentials midway between those of the film's equilibria with its two neighbouring solids. In rev-vdW-DF2's tests of this slab with Cl, CO and an adatom, a finer k-mesh than the energies' moved an energy of adsorption by up to 0.008 eV (0.5%), a wider cell (where the site was the same) by 0.005 eV (0.3%), and more held layers by 0.05 eV (3.1%), where the percentages are of those energies' mean size.", "method": "Plane-wave PAW DFT in our DFT code. rev-vdW-DF2 made the structures and vibrations, from starts that learned potentials proposed, and r²SCAN+rVV10, optB88-vdW and RPBE are single points on those structures. optB88-vdW is close kin to rev-vdW-DF2, so their agreement shows little, and RPBE has no dispersion, so it binds large fragments too weakly. A star marks what is adsorbed. Each fragment is alone in its cell on a clean face, where a film that grows is crowded and rough. Energies are electronic, with no zero-point energy unless they say so. The slab is Mo48Si24, with its lowest 32 atoms held, in a cell of 1.35 nm² by 22.5 Å, with a dipole correction. Its k-mesh is 2×2 shifted for structures and 3×3 shifted for energies, which are extrapolated from a Gaussian smearing of 0.2 eV. Each energy had a search for lower electronic states. rev-vdW-DF2's also tested for a magnet, and the other methods have spin only where it found one. Wavenumbers are with the slab held still, so by the reduced mass the stretch of a bond to one of its atoms is too low, by up to about half where that atom is much the lighter. Reactants and products are each at their lowest found, and apart, from runs that aren't among those timed here. Atoms count as bonded within 1.22 times the sum of their covalent radii plus 0.1 Å, and hollows of different stacking aren't told apart.", "search": "The learned potential PET-MAD began 18 scans and 40 guesses with the bonds half made, and refined the lowest, which it also tried at 24 other places. Another learned potential climbed from 32 copies of the lowest tops. DFT tried 3 of the lowest paths, and a lower one may exist. Moves between sites and conformers are taken to be faster than the step. One calculator jumped between all these structures, which is the likely cause of any warning on its trajectory's energy.", "known_errors": ["Against 15 barriers of small molecules on Ru, Rh, Ir and NiAl, derived from measurements (three are those of functionals that match molecular beams, one of them RPBE), the mean absolute error was 0.41 eV (46% of the mean size) in rev-vdW-DF2, 0.50 (55%) in r²SCAN+rVV10, 0.35 (39%) in optB88-vdW and 0.16 (18%) in RPBE. On average rev-vdW-DF2 put the 7 from the gas 0.56 eV (77%) too low, the 5 splittings on the surface 0.29 eV (31%) too low and the 3 recombinations 0.28 eV (22%) too high. In rev-vdW-DF2, 29 differences between them of over 0.2 eV (0.87 on average) were 58% off, and 86% had the right sign. So rev-vdW-DF2 missed our pass mark (0.2 eV and 25%, with differences under 50% off and 85% right in sign). RPBE met it. Trends between faces are barely tested. No measured case had a halogen, a precursor or a large ligand, or was on Mo or a silicide.", "In all 26 whole reactions that were checked against tabulated enthalpies (of metal halides, carbonyls and RuO₄), all four methods put the way from the gaseous precursor to the film too far uphill, by a mean 1.6 to 1.9 eV a molecule (47% to 57% of the mean size). Their spread doesn't show this error, and how it's shared among the steps is unknown.", "A random 162 steps were searched again on PET-MAD alone, about three times as hard and from another seed. In rev-vdW-DF2 its top was over 0.1 eV lower (about 14% of a typical barrier) in 24, and that much higher in 11. Only 10 of the lower ones were converged saddles that lead to the products, and those were at most 0.5 eV lower.", "As a test of the program alone, VASP made r²SCAN+rVV10 single points on the same structures for 1099 steps of smaller fragments without spin. Its barriers differed from our DFT code's by a mean 0.004 eV (0.6% of their mean size), and by at most 0.03."], "outcome": "The top is a saddle that was converged on DFT's forces, with a negative curvature along its mode. DFT relaxations from its two sides gave the structures before and after it. Those could stop at 0.05 eV/Å, so either may be a shelf and no true minimum.", "top_above_the_reactants_eV": {"RPBE": 0.76}, "reaction_energy_eV": {"rev-vdW-DF2": 0.48, "r²SCAN+rVV10": 0.52, "optB88-vdW": 0.47, "RPBE": 0.35, "range": "0.17 eV, 37% of their mean size (0.05 eV without RPBE)", "signs": "agree"}, "rates": {"about": "By transition-state theory, at kT/h over the highest in free energy of the top and the two sides, with no tunnelling, diffusion or count of equivalent paths. Where two fragments meet, a constant is per site, and is to be multiplied by both coverages. The adsorbate's atoms vibrate harmonically on a rigid slab, with imaginary modes and those under 50 cm⁻¹ raised to that, which understates the entropy of what is loosely bound.", "°C": [200, 300, 400], "forward": {"rev-vdW-DF2_zero_point_change_to_the_top_eV": -0.03, "rev-vdW-DF2_prefactor_over_the_top_at_300_°C_per_s": "1.2e+13", "log10_rate_constant_per_s": {"rev-vdW-DF2": [4.6, 6.1, 7.2], "r²SCAN+rVV10": [4.5, 6.1, 7.2], "optB88-vdW": [4.5, 6.1, 7.1], "RPBE": [5.3, 6.7, 7.7], "range": [0.8, 0.6, 0.6], "range_without_RPBE": [0.1, 0.0, 0.1]}}, "backward": {"rev-vdW-DF2_zero_point_change_to_the_top_eV": 0.0, "rev-vdW-DF2_prefactor_over_the_top_at_300_°C_per_s": "1.8e+12", "log10_rate_constant_per_s": {"rev-vdW-DF2": [8.6, 9.2, 9.7], "r²SCAN+rVV10": [8.9, 9.5, 9.9], "optB88-vdW": [8.4, 9.1, 9.5], "RPBE": [7.9, 8.7, 9.2], "range": [1.0, 0.8, 0.7], "range_without_RPBE": [0.5, 0.4, 0.4]}}}, "in_rev-vdW-DF2": {"apart": {"MoO(OH)*": "Mo to 3 Mo and 3 Si; O to 1 Si (×2)", "MoO*": "Mo to 3 Mo and 3 Si; O to 1 Si", "OH*": "O to 1 Si"}, "along_the_path": {"before": {"eV_against_the_top_on_the_structures_mesh": -0.25, "parting_Mo1–O2_Å": 2.27, "bonded": "Mo to 3 Mo and 3 Si; O to 1 Si (×2)"}, "top": {"eV_against_the_top_on_the_structures_mesh": 0.0, "parting_Mo1–O2_Å": 3.41, "bonded": "Mo to 3 Mo and 3 Si; O to 1 Si (×2)"}, "after": {"eV_against_the_top_on_the_structures_mesh": -0.14, "parting_Mo1–O2_Å": 3.89, "bonded": "Mo to 3 Mo and 3 Si; O to 1 Mo and 1 Si; O to 1 Si"}}, "at_the_top": {"bonds_to_the_slab_Å": {"Mo1–Mo(s)": [2.46, 2.65, 2.76], "Mo1–Si(s)": [2.62, 2.62, 2.82], "O2–Si(s)": [1.7], "O4–Si(s)": [1.72]}, "own_bonds_Å": {"O2–H3": 0.97, "Mo1–O4": 1.92}, "bader_charge_e": -1.52, "bader_charges_e": {"Mo1": 0.58, "O2": -1.36, "H3": 0.56, "O4": -1.3}, "work_function_eV": {"clean": 4.7, "with_it": 4.83}, "d_band_centre_of_the_bonded_atoms_when_clean_eV": -0.36, "largest_move_of_a_slab_atom_Å": 0.24, "wavenumbers_cm-1": "64i 106 125 161 170 200 329 459 587 614 809 3643", "structure_Å": "Mo1 0.00 0.00 0.82; O2 3.11 -1.05 1.74; H3 2.88 -1.98 1.91; O4 -0.87 -1.47 1.69; Mo(s) 0.74 -1.33 -1.49; Mo(s) -1.28 0.08 -1.51; Mo(s) 1.26 1.53 -0.65; Si(s) -1.18 2.24 0.12; Si(s) 2.70 -0.52 0.19; Si(s) -1.34 -2.17 0.20"}}, "run_times": ["a search for a fragment's poses with the learned potential PET-MAD (76 atoms): 322 s on 16 vCPUs (Intel Xeon).", "a search for a step's saddles with the learned potential PET-MAD (76 atoms): 1,304 s on 16 vCPUs (AMD EPYC).", "rev-vdW-DF2 search for a saddle and its ends in our DFT code, with the learned potential PET-MAD choosing the steps, 2 runs (76 atoms): 311 to 974 s each on 16 vCPUs (AMD EPYC).", "rev-vdW-DF2 relaxation of a slab in our DFT code (72 atoms): 31 s on 16 vCPUs (AMD EPYC).", "rev-vdW-DF2 single point on a slab in our DFT code, with a search for lower electronic states, 3 runs (72 to 76 atoms): 19 to 397 s each on 16 vCPUs (AMD EPYC).", "r²SCAN+rVV10 single point on a slab in our DFT code, with a search for lower electronic states, 2 runs (72 to 76 atoms): 95 to 217 s each on 16 vCPUs (AMD EPYC).", "optB88-vdW single point on a slab in our DFT code, with a search for lower electronic states, 2 runs (72 to 76 atoms): 30 to 82 s each on 16 vCPUs (AMD EPYC).", "RPBE single point on a slab in our DFT code, with a search for lower electronic states, 2 runs (72 to 76 atoms): 39 to 68 s each on 16 vCPUs (AMD EPYC).", "searches for saddles and their ends with a learned potential, and not DFT (76 atoms): 7 s on one shared H100.", "rev-vdW-DF2 force constants of an adsorbate by finite differences in our DFT code (76 atoms): 451 s on 16 vCPUs (AMD EPYC)."]}